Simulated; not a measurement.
{"formula": "Sc2SbS", "space_group": "R3m", "property": "plasma frequency and Fermi velocity", "method": {"name": "r²SCAN", "program": "The DFT code and BoltzTraP2 26.3.1", "known_error": "In our tests on 28 metals, its plasma frequencies missed the measured ones by 13% in the median and were mostly too high, most of all in the magnets Fe and FeSn, at 1.7 and 2.6 times the measured."}, "notes": ["BoltzTraP2 interpolated the bands from 290 irreducible k-points. The sums over the Fermi surface are at 300 K, without spin–orbit coupling. The plasma frequency is Drude's, unscreened. All electrons are taken to have one mean free path λ, which isn't calculated. Correlations that make electrons heavier are left out."], "caution": "The crystal's structure or ground state is in some doubt; see the notes after the results.", "structure": {"cell": {"a": 3.821, "c": 20.301}, "sites": [["Sc", "3a", 0, 0, 0], ["Sc", "3a", 0, 0, 0.1879], ["Sb", "3a", 0, 0, 0.4268], ["S", "3a", 0, 0, 0.5972]], "relaxed_in": "r²SCAN", "starting_structure": "a calculated one from the Alexandria database"}, "values": {"plasma_frequency_eV": 3.01, "rms_fermi_velocity_1e5_m_per_s": 3.63, "resistivity_times_mean_free_path_1e-16_ohm_m2": 20.1, "lowest_plasma_frequency_eV": 1.92, "highest_plasma_frequency_eV": 3.42, "resistivity_times_mean_free_path_along_best_axis_1e-16_ohm_m2": 15.9, "resistivity_times_mean_free_path_along_worst_axis_1e-16_ohm_m2": 42.6}, "ground_state": {"method": "r²SCAN", "program": "dft", "energy_above_hull_meV_per_atom": 129, "magnetic_order": "none"}, "notes_on_the_results": {"notes": ["The plasma frequency is 3.42 eV in the ab plane and 1.92 along c, with a root mean square of 3.01. On their own k-mesh, these sums have 0.56 states per eV and atom at the Fermi level.", "The resistivity times λ is 15.9 × 10⁻¹⁶ Ω m² in the ab plane and 42.6 along c, with a harmonic mean of 20.1.", "The remaining notes are on the crystal's structure and ground state.", "The crystal lies 129 meV per atom above another structure of this formula, one from OQMD in space group Pnma."]}, "run_times": {"this_property": ["r²SCAN single point with band energies, 3 runs (4 atoms, 500 k-points): from 11 s (bands at 98 k-points) to 22 s (bands at 320 k-points) on 4 vCPUs (AMD EPYC), summing to 46 s.", "BoltzTraP2, band interpolation and Boltzmann transport, 2 runs (4 atoms, 3 bands): 3 s (98 irreducible k-points) and 3 s (290 irreducible k-points) on 4 vCPUs (Intel Xeon).", "Together these used 3.5 vCPU-minutes."]}}